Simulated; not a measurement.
{"formula": "NiPt(CN)6", "space_group": "Fm-3m", "property": "band gap", "method": {"name": "HSE06, without phonons or spin–orbit coupling, but for the values that name the coupling", "program": "dft", "known_error": "In our tests on 44 magnetic insulators of 3d metals, HSE06 missed the measured gap, mostly an edge of absorption, by 0.7 eV on average, and was usually too wide."}, "notes": ["Whether the gap is direct is judged in the zone of the magnetic cell, which is twice as large as the crystal's primitive cell and folds its bands.", "HSE06 can open a false gap in a magnetic chalcogenide, pnictide or intermetallic compound of V, Cr, Fe, Co or Ni that is really a metal, or make a real gap far too wide: in one of our tests three times the measured one.", "Excitations within a partly filled d shell can absorb light far below this gap.", "That is with the moments along c, and is only an estimate, since a magnet's band edges may be other states in the two methods.", "The remaining notes are on the crystal's structure and ground state.", "r²SCAN can choose the wrong magnetic order, or give one to a crystal that really has none."], "values": {"band_gap_eV": 6.11, "gap_type": "indirect, but nearly direct", "least_direct_gap_eV": 6.13, "band_gap_with_spin_orbit_eV": 6.07}, "structure": {"cell": {"a": 10.404}, "sites": [["Ni", "4a", 0, 0, 0], ["Pt", "4b", 0.5, 0.5, 0.5], ["C", "24e", 0.3068, 0, 0], ["N", "24e", 0.1963, 0, 0]], "relaxed_in": "r²SCAN", "starting_structure": "a calculated one from the Materials Cloud three-dimensional crystals database, as copied in the data set Massive Atomic Diversity"}, "ground_state": {"method": "r²SCAN", "program": "dft", "energy_above_hull_meV_per_atom": 349, "band_gap_eV": 3.76, "band_gap_with_spin_orbit_eV": 3.71, "magnetic_order": "antiferromagnetic"}, "notes_on_the_results": {"notes": ["The gap with spin–orbit coupling is HSE06's, less the 0.04 eV that the coupling takes from the gap in r²SCAN on this structure.", "The remaining notes are on the crystal's structure and ground state.", "The spins lie 7.4 Å or more apart and hardly couple, so they would be paramagnetic at all but the lowest temperatures."]}, "run_times": {"this_property": ["HSE06 single point with band energies (28 atoms, 16 k-points, bands at 2 k-points, spin-polarised): 2.0 min on 16 vCPUs (Intel Xeon)."]}}